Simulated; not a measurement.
{"formula": "Ba2CrNbO6", "space_group": "Fm-3m", "property": "refractive index and optical absorption", "method": {"name": "r²SCAN+U by independent particles, moved to HSE06's gap, without excitons, local fields, phonons or spin–orbit coupling", "program": "dft", "known_error": "We have no test on magnets, and in our tests on 54 other crystals with direct gaps over 1.2 eV, it missed the refractive index measured below the gap by 3% on average."}, "notes": ["In a magnet one shift for all transitions is crude, and those within an ion's own shell, which colour many such crystals, are missing. Its magnetic order, with its orbitals, has less symmetry than the given structure, and so adds to any difference between polarisations. Domains, or warmth, would average that part out.", "The onsets share the error of HSE06's gap. In our tests on 44 magnetic insulators of 3d metals, HSE06 missed the measured gap, mostly an edge of absorption, by 0.7 eV on average, and was usually too wide.", "The remaining notes are on the crystal's structure and ground state.", "In our tests on oxides, the gap in r²SCAN with a U missed measured ones by 0.5 eV on average, and was about as often too wide as too narrow.", "r²SCAN+U can choose the wrong magnetic order, or give one to a crystal that really has none."], "caution": "Some of these results are doubtful; see the notes after them.", "values": {"refractive_index_at_long_wavelengths": 2.22, "electronic_permittivity": 4.93, "refractive_index_at_589_nm": 2.29, "abbe_number": 23, "onset_of_direct_absorption_at_1_per_μm_eV": 4.41, "onset_above_band_gap_eV": 0.9, "onset_of_direct_absorption_at_10_per_μm_eV": 4.52, "direct_absorption_at_589_nm_per_μm": 0, "efficiency_of_an_ideal_solar_cell_0.5_μm_thick_by_direct_absorption_percent": 0.0}, "structure": {"cell": {"a": 8.06}, "sites": [["Ba", "8c", 0.25, 0.25, 0.25], ["Cr", "4a", 0, 0, 0], ["Nb", "4b", 0.5, 0.5, 0.5], ["O", "24e", 0.2515, 0, 0]], "relaxed_in": "r²SCAN+U (U = 1 eV on Cr)", "starting_structure": "a calculated one from the Alexandria database"}, "ground_state": {"method": "r²SCAN+U", "program": "dft", "energy_above_hull_meV_per_atom": 0, "magnetic_order": "antiferromagnetic"}, "notes_on_the_results": {"notes": ["Every transition is moved up by 1.13 eV, which makes the least direct gap 3.72 eV, as in HSE06. The band gap in HSE06 is 3.51 eV, and without phonons nothing is absorbed between the two.", "The transition across r²SCAN+U's least direct gap is forbidden or nearly so: its Kane energy 2|p|²/m is under 0.01 eV. The first transition at that point whose mean Kane energy is 1 eV or more lies 0.87 eV higher.", "Direct absorption that is under 1 per μm, but can still matter in a thick piece, begins at the least direct gap of 3.72 eV.", "The polarisations' onsets lie close together: their spread, from where one reaches 1 per μm to where all do, is 0.05 eV.", "Up to 11 eV, the mean ε₂, smoothed by 0.1 eV, has peaks of 4.4 at 4.7 eV, 8.5 at 6.1 eV and 5.1 at 10.7 eV.", "The order of its spins splits polarisations that the given structure makes alike, so the spread of the onsets is unsure, and the birefringence may owe something to that order."]}, "run_times": {"this_property": ["HSE06 single point with band energies (20 atoms, 32 k-points, bands at 1 k-point, spin-polarised): 39 s on 16 vCPUs (AMD EPYC).", "r²SCAN+U single point with independent-particle optics, 2 runs (20 atoms, 216 k-points, spin-polarised): 33 s (1 k-point for the optics, 71 empty bands) and 13 min (98 empty bands, k·p interpolation between the k-points) on 16 vCPUs (AMD EPYC).", "Together these used 3.9 vCPU-hours."]}}